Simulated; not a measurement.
{"formula": "Y3ScMg12", "space_group": "P4/mmm", "property": "orbital make-up of the electronic states", "method": {"name": "r²SCAN, with Löwdin's projections of the states", "program": "our DFT code", "known_error": "In our tests on 61 crystals, our DFT code and VASP agreed within 0.05 eV on a centre and 1 point on a share nine times in ten, but another choice of orbitals often changes a share by 10 to 60% of itself, and typically moves a centre by 0.1 eV, or by 0.3 for an early metal's d and 0.7 for a metal's p."}, "notes": ["Our DFT code projects the states on free atoms' orbitals, made orthogonal by Löwdin's method, and our own script averages over energy, so counts and shares are approximate.", "A shell's centre is the mean energy of the middle 80% of its filled states, over all its element's atoms, and its marks are the means around their 10% and 90% points. Its count includes its share of the bonds, so a formally empty shell has one too.", "Energies are from the Fermi level, and states are counted down to −17 eV. A shell may have gaps between its marks, so its centre is a mean and needn't be a level. Weight in a distant band can pull a mark far out, and the centre too.", "Densities of states are of both spins, and are converged to about 5%, except beside narrow peaks and in dips. Those at the Fermi level are averaged over about 0.1 eV, so beside a steep edge they take in its tail.", "The rest of the states lies in shells that aren't named, such as most elements' outer s, or in no orbital, as between the atoms. Most metals' empty p shells aren't projected on, so their neighbours' counts and shares take in part of that weight.", "The d shells of Y and Sc are wide enough to take in part of the neighbours' states, so their weight in the filled states and at the Fermi level can be too high."], "values": {"filled_shells": {"Y 4d": {"electrons_per_atom": 2.9, "centre_eV": -1.03, "lower_mark_eV": -2.9, "upper_mark_eV": -0.1}, "Sc 3d": {"electrons_per_atom": 2.2, "centre_eV": -0.83, "lower_mark_eV": -2.6, "upper_mark_eV": -0.1}}, "states_at_the_fermi_level_per_eV_per_atom": 0.82, "mean_states_per_eV_per_atom_in_ranges_from_the_fermi_level": {"−1.5 to 0 eV": 0.65, "−0.3 to 0 eV": 0.85, "0 to 0.3 eV": 0.7, "0 to 1.5 eV": 0.55}, "shares_at_the_fermi_level_percent": {"Y 4d": 47, "Sc 3d": 16, "the rest": 37}, "states_at_the_fermi_level_per_eV_per_atom_of_its_element": {"Y 4d": 2.06, "Sc 3d": 2.03}}, "structure": {"cell": {"a": 4.739, "c": 17.623}, "sites": [["Y", "1a", 0, 0, 0], ["Y", "2g", 0, 0, 0.2583], ["Sc", "1b", 0, 0, 0.5], ["Mg", "1c", 0.5, 0.5, 0], ["Mg", "1d", 0.5, 0.5, 0.5], ["Mg", "2h", 0.5, 0.5, 0.2591], ["Mg", "4i", 0, 0.5, 0.1293], ["Mg", "4i", 0, 0.5, 0.3844]], "relaxed_in": "r²SCAN", "starting_structure": "a calculated one from the Alexandria database"}, "ground_state": {"method": "r²SCAN", "program": "our DFT code", "energy_above_hull_meV_per_atom": 25, "magnetic_order": "none"}, "notes_on_the_results": {"notes": ["Within 1.5 eV of the Fermi level the density of states, per eV and atom and averaged over about 0.1 eV, is highest (0.87) at −0.10 eV. It stays above half of that from −1.38 to +1.08 eV. Within 1.5 eV of the Fermi level it is lowest (0.40) at the lower end of that range."]}, "run_times": {"this_property": ["Our DFT code, r²SCAN single point with density of states (16 atoms, 192 k-points, 784-point k-mesh for the density of states): 28 s on 16 vCPUs (AMD EPYC)."]}}